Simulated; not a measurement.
{"formula": "Y4Se2S", "space_group": "R-3m", "property": "relaxed structure and formation energy", "method": {"name": "r²SCAN+rVV10", "program": "dft", "known_error": "On compounds with a large volume per atom in our tests, it missed measured formation enthalpies by 0.06 eV per atom and volumes by 1.7% on average. Its competing phases and elements may have used one too. Put on one zero, their energies agreed within 0.13 meV per atom in nine of ten, but about one magnetic run in fifty ended in another state."}, "notes": ["A learned potential took the relaxation's first steps, and DFT finished it. No distortion of lower symmetry was looked for, except any that an order of spins or orbitals brings, so the crystal may be unstable against one.", "The hull is built from a list of measured and predicted phases of these elements, in the same method. Most of those were relaxed by a learned potential and then loosely by DFT, which in a few left the potential's cell as it was.", "In our tests the cohesive energies of 22 transition metals missed by 0.4 eV per atom on average, and a compound carries its elements' errors in proportion.", "The states at the Fermi level are averaged over about 0.1 eV.", "A label such as Y1 counts that element's sites, in the structure's order.", "The formation energy is relative to hcp Y (ferromagnetic in r²SCAN+rVV10, unlike the real metal; the moments lower that metal by about 40 meV per Y atom), trigonal Se and orthorhombic S₈.", "Our list of phases has no other structure of this formula, so none was compared.", "r²SCAN+rVV10 can give a metal moments that are too large, or that the real one lacks, and can choose the wrong order."], "caution": "Some of these results are doubtful; see the notes after them.", "structure": {"cell": {"a": 3.899, "c": 39.4}, "sites": [["Y", "6c", 0, 0, 0.1314], ["Y", "6c", 0, 0, 0.2938], ["Se", "6c", 0, 0, 0.418], ["S", "3a", 0, 0, 0]], "relaxed_in": "r²SCAN+rVV10", "before_relaxation": {"source": "a calculated one from the Alexandria database", "space_group": "R-3m", "cell": {"a": 3.93, "c": 39.533}, "sites": [["Y", "6c", 0, 0, 0.1313], ["Y", "6c", 0, 0, 0.2932], ["Se", "6c", 0, 0, 0.4182], ["S", "3a", 0, 0, 0]]}}, "values": {"formation_energy_eV_per_atom": -1.83, "energy_above_hull_meV_per_atom": 7, "cohesive_energy_eV_per_atom": 5.52, "band_gap_eV": 0.0, "states_at_fermi_level_per_eV_per_atom": 0.56, "unenhanced_sommerfeld_coefficient_mJ_per_K2_per_mol_of_atoms": 1.31, "density_g_per_cm3": 5.24, "volume_Å3_per_atom": 24.7, "magnetic_order": "ferromagnetic", "kind_of_order_is_decided_in_this_method": false, "net_moment_μB_per_formula_unit": 1.19, "dimensions_of_bonding": 3, "is_polar": false, "nearest_neighbours_Å": {"Y–S": 2.74, "Y–Se": 2.87}, "neighbours": {"Y1": "3 Se at 2.91 Å and 3 Y at 3.58 Å", "Y2": "3 S at 2.74 Å and 3 Se at 2.87 Å [YS₃Se₃ octahedron, angles 86 to 92°]", "Se": "6 Y (3 at 2.87 and 3 at 2.91 Å)", "S": "6 Y at 2.74 Å"}, "lowest_mixture_of_other_formulas": [{"formula": "Y6Se5S", "space_group": "C2/m", "share_of_atoms": 0.429, "formation_energy_eV_per_atom": -2.094, "structure_is_from": "Alexandria"}, {"formula": "Y2SeS", "space_group": "R-3m", "share_of_atoms": 0.429, "formation_energy_eV_per_atom": -2.19, "structure_is_from": "Alexandria"}, {"formula": "Y", "share_of_atoms": 0.143}], "energy_above_that_mixture_meV_per_atom": 7}, "notes_on_the_results": {"notes": ["Another state ties with parallel spins, which are shown by convention.", "Through its 3 Se, Y1 shares edges with 3 Y, and corners with 9 Y (Y–Se–Y 84 to 179°). Through its 3 Se and 3 S, Y2 shares edges with 12 Y, and corners with 6 Y (Y–S/Se–Y 179 to 180°).", "The relaxed crystal is itself among the listed phases, one from Alexandria.", "The magnetic order is undecided, since the lowest states are too close to rank with confidence."]}, "run_times": {"relaxation_and_ground_state": ["The learned potential PET-MAD, first guess at the structure, which DFT may not use (7 atoms): 11 s on 4 vCPUs (AMD EPYC).", "r²SCAN+rVV10 single point, 6 runs (7 atoms): from 9 s (256 k-points, light settings) to 53 s (256 k-points, spin-polarised, light settings) on 4 vCPUs (AMD EPYC), summing to 2.0 min.", "r²SCAN+rVV10 single point, 11 runs (spin-polarised): from 10 s (14 atoms, 169 k-points, light settings) to 55 s (14 atoms, 150 k-points, light settings) on 16 vCPUs (AMD EPYC), summing to 4.8 min.", "r²SCAN+rVV10 relaxation (7 atoms, 256 k-points, spin-polarised, 5 steps): 17 s on 16 vCPUs (AMD EPYC).", "r²SCAN+rVV10 single point with band energies (7 atoms, 722 k-points, bands at 140 k-points, spin-polarised): 19 s on 16 vCPUs (AMD EPYC).", "Together these used 94 vCPU-minutes."]}}